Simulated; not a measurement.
{"formula": "Hf3NiAu2Al3", "space_group": "P-62m", "property": "electric field gradients and quadrupole couplings", "method": {"name": "r²SCAN", "program": "our DFT code", "known_error": "These runs use's own PAW data, which differ from the ground state's."}, "notes": ["The gradients are for atoms at rest. Vzz is the tensor's principal value of largest size. A coupling is the size of eQVzz/h, for the isotope's tabulated quadrupole moment Q (Stone, IAEA, INDC(NDS)-0833, 2021).", "Spin–orbit coupling is left out, which can move the gradients at and beside Hf and Au. In our tests it moved some heavy elements' by next to nothing, and Bi's in Bi₂Se₃ by over half."], "caution": "Some of these results are doubtful; see the notes after them.", "values": {"sites": {"Hf": {"Vzz_1e21_V_per_m2": -14.7, "asymmetry": 0.91, "isotope": "177Hf", "quadrupole_coupling_size_MHz": 1199, "highest_NQR_line_MHz": 234}, "Ni": {"Vzz_1e21_V_per_m2": -2.0, "asymmetry": 0.0, "isotope": "61Ni", "quadrupole_coupling_size_MHz": 7.82, "highest_NQR_line_MHz": 3.91}, "Au": {"Vzz_1e21_V_per_m2": -18.5, "asymmetry": 0.0, "Vzz_axis": "along c", "isotope": "197Au", "quadrupole_coupling_size_MHz": 244, "highest_NQR_line_MHz": 122}, "Al": {"Vzz_1e21_V_per_m2": 0.91, "asymmetry": 0.27, "isotope": "27Al", "quadrupole_coupling_size_MHz": 3.24, "highest_NQR_line_MHz": 0.958}}}, "structure": {"cell": {"a": 6.689, "c": 4.008}, "sites": [["Hf", "3f", 0.4021, 0, 0], ["Ni", "1a", 0, 0, 0], ["Au", "2d", "1/3", "2/3", 0.5], ["Al", "3g", 0.7638, 0, 0.5]], "relaxed_in": "r²SCAN", "starting_structure": "a calculated one from the Open Quantum Materials Database"}, "ground_state": {"method": "r²SCAN", "program": "our DFT code", "energy_above_hull_meV_per_atom": 0, "magnetic_order": "none"}, "notes_on_the_results": {"notes": ["By Löwdin's projections in our DFT code, Au's d orbitals hold 9.42 electrons, and dxy + dx²−y² − (dxz + dyz)/2 − dz² is +0.01, with z along the axis of Vzz. These counts move charge from anions to cations, so they compare only between sites with like neighbours, and to about 0.03 electron. A positive imbalance makes Vzz more positive, but uneven p orbitals, which aren't counted, often outweigh it.", "The gradient at Au is less sure than the known error says. Those of linear gold(I) were 11 to 38% too small, and those of square-planar gold(III) up to 1.9 mm/s off, most of all where the measured one is near zero.", "The gradient at Ni is less sure than the known error says. In our repeats of gradients over 0.3 × 10²¹ V/m² that passed our other checks, our DFT code's and VASP's sizes differed by over a quarter at 17 of 48 sites of Ni, against 4% of the sites of most other elements.", "At Hf, Ni and Al, a coarser mesh of k-points may change the gradient by up to a quarter, or by 0.04 × 10²¹ V/m² where it is small.", "Where the asymmetry is near 1, Vzz's sign and axis say little."]}, "run_times": {"this_property": ["Our DFT code, r²SCAN single point with electric field gradients (9 atoms, 2,880 k-points): 2.9 min on 4 vCPUs (Intel Xeon).", "Our DFT code, r²SCAN single point with electric field gradients on a coarser k-mesh as a check (9 atoms, 1,600 k-points): 69 s on 4 vCPUs (Intel Xeon).", "Our DFT code, r²SCAN single point (9 atoms, 768 k-points): 49 s on 4 vCPUs (AMD EPYC).", "Together these used 20 vCPU-minutes."]}}